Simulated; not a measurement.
{"molecule": "BCl2(NH2)", "what": "The cross section and rate for the ionisation of aminodichloroborane by electrons, with its polarisability, in the gas", "formula": "H2BCl2N", "ligands": {"NH2": "amido"}, "about": "Each species is calculated as one molecule in vacuum, in its lowest form found. Molecules are chosen to fill series, and some have never been made.", "series": ["The ions of MCl2(NH2), in the gas", "The ions of B(NH2)X2, in the gas", "The ions of BCl2X, in the gas", "The ions of BClₙ(NH2), in the gas", "The ions of BCl₃₋ₙ(NH2)ₙ, in the gas"], "method": {"structure": "The lowest form found of the neutral, a singlet, from starts that the learned potential OrbMol-v2 proposed. It was relaxed in ωB97X-D3(BJ), in PySCF.", "cross_section": "The binary-encounter-Bethe (BEB) model of Kim and Rudd (Phys. Rev. A 50, 3954), a formula with no fitted constant, on the binding and kinetic energies of Hartree–Fock orbitals from PySCF 2.15.1. Those are in def2-TZVP. The level with the largest share (98%) of the orbital that ωB97X-D3(BJ)'s ion lacks is moved to ωB97M-V's vertical ionisation energy, as is any that lies above that, and the others keep Hartree–Fock's energies, which are often too deep. The rates depend strongly on those levels, so they're rougher than the peak. It's the total over all the ions that a collision gives, but leaves out excitation followed by autoionisation. Orbitals of like energies are listed together. Atoms beyond Ne have that basis uncontracted, and SBKJC core potentials, after Huo and Kim (Chem. Phys. Lett. 319, 576). Ionisation from those cores is left out.", "on_G₀W₀'s_levels": "The same sum, on ωB97X-D3(BJ)'s orbitals in that basis, with their binding energies from PySCF's G₀W₀ (density-fitted, by analytic continuation), and with no level moved. Each estimates a band of the photoelectron spectrum, without spin–orbit coupling, though beyond about 20 eV a real band often breaks up into satellites. Levels that DFT puts deeper than 40 eV only keep DFT's energies, and are marked so. A level's make-up is Löwdin's, in the free atoms' orbitals.", "dipole_and_polarisability": "ωB97M-V without its VV10 term, in PySCF, with all electrons in x2c-TZVPPall and diffuse functions. The polarisability is the electronic part alone, from the dipole in small static fields."}, "checks_against_measurements": ["On 13 measured peak cross sections of main-group molecules (etchants, CO2 and halides of Si, Ga, Ge and Sn), BEB on Hartree–Fock's levels is off by a mean of 1.54 Å² (20.6%), and it misses the limits that were set beforehand (20% in values, 50% in their differences, and 85% of those with the right sign). Its mean signed error is -9.8%, and its largest is 3.71 Å². Its differences between related molecules are 38% off, and 10 of the 11 that are clearly not zero have the right sign. On those 13, BEB on G₀W₀'s levels is off by 22.7%, and misses the limits too. On 7 more (alcohols, oxides of nitrogen and C2H2), which are too few to judge, the two are off by 12.5% and 20.6%, or 16.1% and 19.5% with a rough value for SiMe4.", "The rates, and the cross sections away from the peak, aren't checked.", "On 240 measured photoelectron bands up to 20 eV, of 50 small closed-shell molecules with no metal (matched in order), G₀W₀ is off by a mean of 0.24 eV (1.6%) and at most 1.0 eV, which passes the limit of 3% that was set beforehand. On 58 measured first bands of closed shells, many with heavy atoms, G₀W₀ is off by a mean of 0.15 eV (1.3%) and at most 0.5 eV, which passes the limit of 3% that was set beforehand. Radicals' aren't checked.", "On 16 measured polarisabilities (of hydrides, halides, three metallocenes and OsO4), ωB97M-V is off by a mean of 0.31 Å³ (3.6%), which passes the limit of 6% that was set beforehand, as do its trends. It had no case like this one, so this counts as unchecked."], "vertical_ionisation_energy_eV": {"ωB97M-V": 10.98, "PBE0-D3(BJ)": 10.74, "r²SCAN-D4": 10.56, "B2GP-PLYP-D3(BJ)": 10.99, "CCSD(T)": 11.09}, "Hartree–Fock_orbitals_[binding_eV,kinetic_eV,electrons]": [[12.0, 35.8, 2, "moved to the ionisation energy"], [12.2, 25.2, 2], [12.6, 23.6, 2], [13.0, 25.2, 2], [14.5, 24.8, 2], [14.9, 27.3, 2], [16.8, 28.2, 2], [19.4, 34.4, 2], [19.9, 38.6, 2], [29.7, 15.5, 2], [30.4, 20.8, 2], [32.7, 46.0, 2], [209.7, 296.8, 2], [423.9, 601.7, 2]], "BEB_cross_section_Å²": {"12 eV": 0.1, "15 eV": 1.08, "20 eV": 3.35, "30 eV": 6.67, "50 eV": 9.48, "70 eV": 10.1, "100 eV": 9.8, "200 eV": 7.72, "500 eV": 4.49, "1000 eV": 2.71}, "its_peak": {"eV": 74, "Å²": 10.1}, "BEB_rate_coefficient_for_Maxwellian_electrons_m³_per_s": {"kT = 2 eV": {"value": 1.5e-16, "with_the_methods'_highest_and_lowest_ionisation_energies": [1.4e-16, 1.6e-16]}, "kT = 3 eV": {"value": 1.5e-15, "with_the_methods'_highest_and_lowest_ionisation_energies": [1.5e-15, 1.6e-15]}, "kT = 5 eV": {"value": 1.2e-14, "with_the_methods'_highest_and_lowest_ionisation_energies": [1.1e-14, 1.2e-14]}, "kT = 10 eV": {"value": 6.6e-14, "with_the_methods'_highest_and_lowest_ionisation_energies": [6.5e-14, 6.7e-14]}}, "on_G₀W₀'s_levels": {"G₀W₀_levels_[binding_eV,kinetic_eV,electrons,make-up]": [[11.2, 37.1, 2, "63% N 2p, 36% Cl 3p"], [11.6, 25.5, 2, "99% Cl 3p"], [12.0, 23.9, 2, "100% Cl 3p"], [12.4, 25.7, 2, "93% Cl 3p"], [13.7, 24.4, 2, "50% Cl 3p, 25% B 2p"], [14.2, 27.6, 2, "75% Cl 3p"], [15.7, 29.0, 2, "57% Cl 3p"], [18.3, 34.9, 2, "62% N 2p, 26% H 1s"], [18.4, 38.9, 2, "51% N 2p"], [25.3, 15.7, 2, "78% Cl 3s, 20% B 2p"], [26.0, 22.9, 2, "63% Cl 3s"], [28.4, 45.1, 2, "49% N 2s"], [188.9, 296.3, 2, "99% B 1s", "DFT's"], [392.7, 601.3, 2, "100% N 1s", "DFT's"]], "BEB_cross_section_Å²": {"12 eV": 0.111, "15 eV": 1.39, "20 eV": 3.94, "30 eV": 7.56, "50 eV": 10.5, "70 eV": 11.1, "100 eV": 10.7, "200 eV": 8.35, "500 eV": 4.83, "1000 eV": 2.91}, "its_peak": {"eV": 72, "Å²": 11.1}, "BEB_rate_coefficient_for_Maxwellian_electrons_m³_per_s": {"kT = 2 eV": 1.8e-16, "kT = 3 eV": 1.8e-15, "kT = 5 eV": 1.3e-14, "kT = 10 eV": 7.5e-14}, "agreement": "Its first level, at 11.21 eV, is 2% above ωB97M-V's vertical ionisation energy. Its peak is 10% above that on Hartree–Fock's levels, and its rate at kT = 3 eV is 21% above theirs."}, "in_ωB97M-V": {"dipole_moment_D": 2.72, "mean_polarisability_Å³": 7.66}, "atoms_in_ωB97X-D3(BJ)_Å": "B 0.000 0.000 0.000; Cl -0.053 0.322 -1.734; Cl 0.437 1.300 1.109; N -0.299 -1.264 0.487; H -0.278 -1.481 1.469; H -0.552 -2.027 -0.119", "run_times": ["ωB97X-D3(BJ) relaxations of a neutral species, with its vibrations, and its single points in four functionals and with spin–orbit coupling, and its ions at that structure, its Hartree–Fock orbitals and its dipole in small fields, in PySCF (6 atoms): 203 s on 4 vCPUs (AMD EPYC).", "ωB97X-D3(BJ) single points of a neutral and its cation, with the neutral's Hartree–Fock orbitals and G0W0 levels, in PySCF (6 atoms): 35 s on 4 vCPUs (AMD EPYC)."]}